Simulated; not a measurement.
{"material": "amorphous SiO₂/largely crystalline HfO₂ with an oxide layer of 50% La and 50% Na, at 10.9×10¹⁴ cations/cm²", "family": "thinner and thicker dipole layers between amorphous silica and largely crystalline hafnia", "design": {"dopant": "Na", "codopant": "La", "share": 50, "cations": 12}, "added_cations_1e14_per_cm2": {"La": 5.44, "Na": 5.44}, "method": "Learned potentials made this structure. NEP89 quenched the two films, and PET-MAD relaxed them, and then, with every mass set to 25 u, melted the middle of the stack at 5000 K, held it at 3200 K for 4.5 ps, cooled it to 1400 K in 9 ps and then to 100 K, and relaxed it. r²SCAN in our DFT code at 500 eV (PAW, Γ point, dipole correction) then relaxed it for up to 12 steps, towards 0.12 eV/Å. Atoms tagged 0 stayed where the potentials put them, and those tagged 2 moved as one body. The undoped stacks' and crystalline oxides' values were calculated beforehand in our DFT code, with the same PAW files. A threshold shift is the vacuum step of a blank, which is the same stack with a layer of HfO₂, less this stack's. The blank's layer has as many cations as this one. What HSE06 adds to the blank is taken from a blank with eight. No cell was tested for whether bonds still join the silica to the hafnia.", "check_against_measurements": {"summary": "At these doses this method failed its check, on La, Al and Y. With 4 cations their shifts from the blank were 0.165 V off (root mean square), where predicting no shift gives 0.166, and with 12 they were 0.37 V off, against 0.29. From the stack with no layer, which wasn't the check's zero, they were 0.05 and 0.20 V off. At both doses the three came out in the measured order, and differences between them were 0.04 and 0.31 V off, against 0.26 and 0.47 for predicting none. The measured values were interpolated or scaled from other doses. The other elements, and the gap, thickness and energy, are unchecked.", "properties": {}}, "limits": "There is no silicon channel, gate metal or fixed charge, and the layer was put at the interface by hand. The potentials have no explicit long-range electrostatics. PET-MAD's energies favour large dipoles more than r²SCAN's do, so it probably exaggerates differences between layers. The slab's free faces can set its gap. The melt's height is fixed by an assumed volume for each oxide, which the added thickness mostly repeats.", "zero_of_the_shifts": "The blank only adds HfO₂ to HfO₂, which should shift nothing, yet its vacuum step lies 0.41 ± 0.05 V from that of the stack with no layer, for an unknown cause. So the zero of these shifts is unsure by about that much, and those from the blank were mostly more negative than the measured ones.", "cells": 126, "threshold_shift_V": {"mean": -1.613, "standard_error": 0.081}, "added_thickness_angstrom": {"mean": 3.36, "standard_error": 0.021}, "slab_gap_r2SCAN_plus_HSE06_opening_eV": {"mean": 4.689, "standard_error": 0.048}, "energy_per_cation_from_crystalline_oxide_eV": {"mean": -0.791, "standard_error": 0.02}, "single_cells_shifts_V": [-0.65, -1.31, -1.27, 0.64, -1.83, -2.24, -1.8, -2.14, -1.17, -0.86, -1.21, -2.53, -1.25, -0.57, -1.87, -1.63, -1.29, -2.25, -1.44, -1.34, -1.35, -0.93, -1.98, -3.1, -1.58, -1.13, 0.18, -2.65, -2.21, -1.08, -0.21, -1.8, -2.47, -1.94, -1.43, -1.98, -0.92, -1.5, -1.66, -0.83, -1.99, -2.06, -2.22, -0.79, -0.9, -0.53, -2.3, -2.13, -1.19, -0.5, -1.6, -2.18, -1.23, -0.3, -4.4, -1.3, -1.28, -1.18, -1.28, -0.77, -1.68, -1.45, -1.93, -3.11, -1.29, -1.42, -3.0, 0.58, -2.37, -1.28, -1.17, -0.64, -1.71, -0.8, -1.77, -1.42, -3.54, -2.01, -1.34, -3.66, -0.84, -2.77, -1.8, 0.0, 0.25, -3.08, -2.93, -1.71, -1.05, -2.49, -0.98, -3.09, -2.09, -2.96, -0.96, -2.68, -2.17, -1.7, -2.03, -0.37, -0.74, -2.74, -1.09, -2.84, -1.31, -1.44, -1.85, -1.86, -2.21, -0.59, -2.7, -2.51, -0.33, -2.25, -2.46, -1.07, -1.78, -2.32, 0.68, -1.04, -2.74, -1.99, -2.17, -2.93, -0.05, -1.68], "report": "Means over 126 cells, each ± its standard error. Learned potentials melted, quenched and relaxed them, and r²SCAN relaxed their middles further.\nLeft out: 2 because an atom of the melt reached an outer face.\nThreshold shift from the blank: −1.61 ± 0.08 V. Single cells scatter by 0.91 V, with quartiles of −2.20, −1.62 and −1.07 V.\nThat is a dipole of −0.39 ± 0.02 D for each added cation, counted positive where the hafnia's side is positive.\nFrom the stack with no layer, the shift would be −1.20 ± 0.08 V. At this dose that zero came nearer the measurements, on the three elements that were compared.\nFormal ionic charges on the same atoms, with no electronic screening, would give −2.15 ± 0.33 V from the blank.\nIn 4 of the cells, HSE06 at fixed atoms moves the shift by −0.02 ± 0.02 V. That isn't included.\nMeasured with La alone, in other stacks: −55 mV for each 10¹⁴/cm² (Suarez-Segovia et al., IEEE Electron Device Letters), and −0.35 V from a cap of unknown dose (Sato et al., VLSI Symposium 2008).\nNo measured shift was compared for Na.\nLa: effective coordination number 5.3, with La–O bonds of 2.42 Å. Of its oxygens, 44% also bind Si and 58% Hf. Its depths have a standard deviation of 2.1 Å.\nNa: effective coordination number 4.2, with Na–O bonds of 2.37 Å. Of its oxygens, 66% also bind Si and 38% Hf. Its depths have a standard deviation of 3.0 Å.\nAgainst the stack with no layer, Si–O–Si bridges change by −2.6 ± 0.2 a cell, and oxygens on just one Si by +5.5 ± 0.4. Against the blank, whose HfO₂ itself opens about two bridges, they change by −0.3 ± 0.2 and +0.7 ± 0.4.\nThickness added to the stack with no layer: +3.36 ± 0.02 Å. The melt was held 3.46 Å taller, by an assumed 31.8 Å³ for each added cation with its oxygen, so this thickness mostly repeats an input.\nGap of the whole slab: 4.69 ± 0.05 eV, against 5.10 in the blank. It is r²SCAN's mean of 3.67 eV, plus the 1.02 eV that HSE06 adds in 4 of the cells.\nIn r²SCAN the highest filled state lies 94% on O, with 30% in the two unmelted outer layers. In r²SCAN the lowest empty state lies 56% on O, 15% on Hf, 15% on Si, 8% on La, 6% on Na, with 53% in the two unmelted outer layers. A state's shares are as our DFT code divides it among the atoms, and another division would give other shares.\nEnergy to take in a cation from La₂O₃ (space group 164, relaxed in r²SCAN in VASP) and Na₂O (space group 225, relaxed in r²SCAN in VASP): −0.79 ± 0.02 eV. It includes what the fast quench leaves in the glass.\nThe blank's layer has as many cations as this one. What HSE06 adds to the blank is taken from a blank with eight. No cell was tested for whether bonds still join the silica to the hafnia.\nr²SCAN's root mean square force on the melted atoms was 0.29 eV/Å before it relaxed them. The largest force left in a cell has a median of 0.10 eV/Å, and is at most 4.70.", "run_times": ["melt and quench of 2 cells with the learned potential PET-MAD, 64 runs (168 atoms): 3,001 to 10,819 s each on 4 vCPUs (AMD EPYC, Intel Xeon).", "r²SCAN relaxation in our DFT code, 126 runs (168 atoms): 140 to 1,086 s each on 16 vCPUs (AMD EPYC, Intel Xeon).", "HSE06 single point in our DFT code, 4 runs (168 atoms): 629 to 934 s each on 16 vCPUs (AMD EPYC, Intel Xeon)."]}